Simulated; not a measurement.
{"formula": "Ta4CTe5", "space_group": "C2/m", "property": "Bader charges", "method": {"name": "r²SCAN, with Bader's analysis of the density", "program": "our DFT code", "known_error": "In our tests on over 100 crystals, our DFT code's and VASP's mean charges of an element differed by 0.01 e in the median, and by about 0.3 e at most, in perchlorates, where our DFT code's match a calculation with all the electrons."}, "notes": ["Sites are numbered by element in the order of the structure's list, and are given only where an element's atoms differ by 0.05 e or more.", "A Bader charge is not an oxidation state: in a salt it's usually smaller, and in an alloy it also counts how the atoms share the space.", "Our own script averages the atoms' charges, and gives any maximum of the density on a bond between two like atoms of a non-metal or metalloid to those atoms.", "Electrons between the atoms, as in an electride, count as an atom's unless the density has a maximum there.", "The values leave out spin–orbit coupling."], "values": {"mean_charges_e": {"Ta": 1.38, "C": -2.05, "Te": -0.69}, "charges_of_unlike_sites_e": {"Te1": -0.78, "Te2": -0.69, "Te3": -0.65}, "mean_basin_volumes_Å3": {"Ta": 14.7, "C": 12.2, "Te": 32.7}}, "structure": {"cell": {"a": 17.41, "b": 3.616, "c": 7.657, "beta": 103.08}, "sites": [["Ta", "4i", 0.1226, 0, 0.063], ["Ta", "4i", 0.4982, 0, 0.1838], ["C", "2a", 0, 0, 0], ["Te", "2c", 0, 0, 0.5], ["Te", "4i", 0.3339, 0, 0.1713], ["Te", "4i", 0.3405, 0, 0.6578]], "relaxed_in": "r²SCAN", "starting_structure": "a calculated one from the Alexandria database"}, "ground_state": {"method": "r²SCAN", "program": "our DFT code", "energy_above_hull_meV_per_atom": 60, "magnetic_order": "none"}, "run_times": {"this_property": ["Our DFT code, r²SCAN single point with Bader charges (10 atoms, 392 k-points): 23 s on 16 vCPUs (AMD EPYC)."]}}